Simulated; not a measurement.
{"formula": "KPbCrF6", "space_group": "P-31c", "property": "relaxed structure and formation energy", "method": {"name": "r²SCAN+U (U = 1 eV on Cr)", "program": "dft", "known_error": "On oxides and halides with a U in our tests, it missed measured formation enthalpies by 0.03 eV per atom and volumes by 1% on average. Its competing phases and elements may have used any of our builds. Put on one zero, their energies agreed within 0.13 meV per atom in nine of ten, but about one magnetic run in fifty ended in another state."}, "notes": ["A learned potential took the relaxation's first steps, and DFT finished it. No distortion of lower symmetry was looked for, except any that an order of spins or orbitals brings, so the crystal may be unstable against one.", "The values with spin–orbit coupling rest on a further run, with no atom moved and the spins started along c. All the others leave it out. In our tests on four compounds of Pb, formation energies lay 0.12 eV per atom below measured enthalpies on average without the coupling, and 0.03 below with it.", "The hull is built from a list of measured and predicted phases of these elements, in the same method. Most of those were relaxed by a learned potential and then loosely by DFT, which in a few left the potential's cell as it was.", "The energies of the metals with a U, and of O₂, F₂ and Cl₂, each have a shift that is fitted to measured formation enthalpies.", "In our tests on fluorides of Cr and Co, the method favoured the metal's higher valence by about 0.2 eV per metal atom, which bears on the energy above the hull.", "The formation energy is relative to bcc K, fcc Pb, Cr's fitted energy and F₂'s fitted energy.", "Our list of phases has no other structure of this formula, so none was compared.", "In our tests on five chlorides and bromides, the gap in r²SCAN with a U was up to 1.5 eV too narrow. We have tested no fluoride, whose gap may be several eV too narrow.", "With spin–orbit coupling a gap in r²SCAN+U is usually too narrow, so it needn't be nearer the real one than the gap without.", "r²SCAN+U can choose the wrong magnetic order, or give one to a crystal that really has none."], "caution": "Some of these results are doubtful; see the notes after them.", "structure": {"cell": {"a": 6.012, "c": 9.196}, "sites": [["K", "2c", "1/3", "2/3", 0.25], ["Pb", "2b", 0, 0, 0], ["Cr", "2d", "2/3", "1/3", 0.25], ["F", "12i", 0.0804, 0.3942, 0.6311]], "relaxed_in": "r²SCAN+U (U = 1 eV on Cr)", "before_relaxation": {"source": "a calculated one from the Alexandria database", "space_group": "P-31c", "cell": {"a": 6.065, "c": 9.513}, "sites": [["K", "2c", "1/3", "2/3", 0.25], ["Pb", "2b", 0, 0, 0], ["Cr", "2d", "2/3", "1/3", 0.25], ["F", "12i", 0.0787, 0.3904, 0.6324]]}}, "values": {"formation_energy_eV_per_atom": -2.889, "energy_above_hull_meV_per_atom": 57, "band_gap_eV": 3.59, "gap_is_direct": false, "least_direct_gap_eV": 3.66, "density_g_per_cm3": 4.76, "volume_Å3_per_atom": 15.99, "magnetic_order": "ferromagnetic", "kind_of_order_is_decided_in_this_method": false, "net_moment_μB_per_formula_unit": 3.0, "formation_energy_with_spin_orbit_eV_per_atom": -2.845, "band_gap_with_spin_orbit_eV": 3.28, "dimensions_of_bonding": 3, "is_polar": false, "nearest_neighbours_Å": {"Cr–F": 1.92, "Pb–F": 2.48, "K–F": 2.57}, "neighbours": {"K": "6 F at 2.57 Å", "Pb": "6 F at 2.48 Å [PbF₆ octahedron, angles 82 to 98°]", "Cr": "6 F at 1.92 Å [CrF₆ octahedron, angles 85 to 94°]", "F": "1 Cr at 1.92 Å, 1 Pb at 2.48 Å and 1 K at 2.57 Å"}, "shortest_distances_of_other_pairs_Å": {"K–Cr": 3.47}, "lowest_mixture_of_other_formulas": [{"formula": "Pb2CrF7", "space_group": "P2_1/c", "share_of_atoms": 0.556, "formation_energy_eV_per_atom": -2.793, "structure_is_from": "the Materials Project"}, {"formula": "K2CrF5", "space_group": "Pnma", "share_of_atoms": 0.444, "formation_energy_eV_per_atom": -3.136, "structure_is_by_analogy": true}], "energy_above_that_mixture_meV_per_atom": 57}, "notes_on_the_results": {"notes": ["The lowest orders that were compared lie within 1 meV per magnetic atom of each other, so in this method the crystal would order only below about 10 K, if at all, unless other pairs of spins couple more strongly.", "Through its 6 F, Pb shares corners with 6 Cr. Through its 6 F, Cr shares corners with 6 Pb. That count leaves out K.", "The magnetic order is undecided, since the lowest states are too close to rank with confidence.", "The gap depends on the order: in r²SCAN+U and on the same k-points, another state, with opposed spins and no net moment, has a gap that is 0.31 eV wider.", "Occupations of the d shells' natural orbitals, out of 1 for each spin, with U = 1 eV on Cr: Cr, majority 0.97 × 3, 0.24 × 2 and minority 0.20 × 2, 0.09 × 2, 0.08.", "The band gap is indirect, from a point near k = (0.66, −0.33, 0.32) to M. Both edges of the gap belong to the majority spin. The least direct gap within one spin lies at M. Here k is in the reciprocal axes of the conventional cell."]}, "run_times": {"relaxation_and_ground_state": ["The learned potential PET-OMat, first guess at the structure, which DFT may not use (18 atoms): 6 s on 4 vCPUs (AMD EPYC).", "r²SCAN+U single point, 5 runs (18 atoms): from 13 s (48 k-points, light settings) to 27 s (48 k-points, spin-polarised, light settings) on 4 vCPUs (Intel Xeon), summing to 1.8 min.", "r²SCAN+U single point, 4 runs (36 atoms, spin-polarised, light settings): from 12 s (24 k-points) to 19 s (32 k-points) on 16 vCPUs (Intel Xeon), summing to 65 s.", "r²SCAN+U relaxation, 3 runs (18 atoms, spin-polarised): from 6 s (48 k-points, 7 steps) to 15 s (144 k-points, 2 steps) on 16 vCPUs, summing to 34 s.", "r²SCAN+U single point with band energies, 3 runs (18 atoms, 144 k-points, spin-polarised): from 10 s (bands at 12 k-points) to 25 s (bands at 51 k-points) on 16 vCPUs (Intel Xeon), summing to 53 s.", "r²SCAN+U single point with band energies (18 atoms, 24 k-points, bands at 15 k-points, spin-polarised): 19 s on 4 vCPUs (Intel Xeon).", "r²SCAN+U+SOC single point with band energies, 2 runs (18 atoms, 24 k-points): 16 s (bands at 15 k-points) and 19 s (with a search for the band edges over many further k-points) on 16 vCPUs (Intel Xeon).", "Together these used 59 vCPU-minutes."]}}